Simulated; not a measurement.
{"material": "amorphous WO₃", "defect": "As in place of W", "method": "These results are calculated by density functional theory, in the hybrid HSE06 unless a key names another functional. The film is modelled by 6 periodic cells, with no surface, which were chosen from 7 for a low energy and a wide gap. First the learned potential PET-MAD-S 1.6 quenched them from the melt at about 70 K/ps, with springs to keep hot anions from pairing. r²SCAN then aged each by keeping whichever of over 100 local disturbances lowered it, and r²SCAN+rVV10 relaxed it to zero stress. Plain r²SCAN then relaxed its atoms once more. Each site is a random W atom of a cell. The film only relaxes about the defect, and isn't melted or annealed with it, so an impurity that was there during growth may be bonded otherwise. Our plane-wave PAW DFT code relaxed each charge at fixed volume and spin, first in r²SCAN (500 eV) from distorted starts and from the neighbouring charges' structures, and then in HSE06 (450 eV) from the best of those, at Γ. Spin–orbit coupling and zero-point motion are left out. Charged cells have Kumagai and Oba's correction, and vertical levels that of Gake et al., both in our own code, with the film's dielectric constants from perturbation theory in r²SCAN, at Γ in one to three of its cells.", "known_error": "In our tests, mostly on vacancies, H and main-group guests in oxides and nitrides, a site's thermodynamic level in HSE06 moved by 0.05 eV in VASP at the same structures (root mean square), by 0.2 in a cell four times as large, and by 0.2 with 60% more starts, which moved a mean of six sites by 0.1. Most hardly moved, and a few by 1 eV or more. Those starts moved HSE06's vertical levels by 0.4 eV, and formation energies in both HSE06 and r²SCAN by 0.2, apart from two sites in Si₃N₄. Where we compared them, HSE06's gaps of such cells lay from about 1.5 eV under measured ones (SiO₂ and AlN) to about 1 over (Nb₂O₅), so whether a level near an edge is in a real film's gap isn't settled.", "check_against_measurements": "In HSE06, eleven vertical levels in amorphous oxides were 0.9 eV from measured absorption, photoemission and detrapping energies (root mean square), which misses our bar of 0.6, though an absorption also has the attraction that these leave out. The error in a change was 1.2 eV, against 2.1 for predicting none. HSE06's thermodynamic levels in two silicate glasses failed against redox potentials in melts: under 80% of pairs were in order, and changes were worse than predicting none. A melt compensates each charge and these cells don't, and the errors follow the defect's charge, by about 1 eV for each unit.", "warnings": [], "definitions": "A level is the Fermi level at which two relaxed charges are equal in energy, whatever barrier lies between them. A vertical level keeps the atoms of its first charge, and has no attraction between electron and hole. Each method's edges are its own highest filled and lowest empty levels of the same cell with nothing added. They can be tail states, and they and the film's own traps can lie on the miscoordinated atoms that a fast quench leaves. U is the level at which a charge gains an electron less that at which it loses one. It is given only at sites where every carrier is on or beside the defect, and the spin on the As changes in both steps with no bond between anions made or broken, so its mean needn't be the difference of the mean levels. A carrier counts as spread if under about half of it lies in a sphere of 15 atoms' volume. So small a cell can't hold a shallow, hydrogen-like state. A state with no unpaired electron is spin-restricted. Each method has its own state of each charge, which is the lowest that it found, except that one with a spread carrier has to be 0.7 eV lower to count, and one with a carrier trapped elsewhere 0.5 eV. Charges that weren't tried can be lower, as the film itself can trap further carriers. A bond is any contact within 0.45 Å of the covalent radii's sum that no third atom bridges at over 80°. Formation energies have the Fermi level at the method's own valence edge, and exchange atoms with black As and bcc W. They leave out what the glass itself gained, where undoing the defect shows a gain. If the As held all the change, its formal valence would be the charge plus 6.", "charges_tried": ["0", "−1", "−2", "−3"], "sites": 6, "levels": [{"charges": "0/−1", "above_valence_edge_in_hse06_ev": {"mean": 1.2, "standard_deviation": 0.14, "sites": 6}, "below_conduction_edge_in_hse06_ev": {"mean": 2.56, "standard_deviation": 0.18, "sites": 6}, "above_valence_edge_by_site_in_hse06_ev": [1.26, 1.03, 1.07, 1.41, 1.21, 1.24], "above_valence_edge_where_all_carriers_are_on_or_beside_the_defect_in_hse06_ev": {"mean": 1.19, "standard_deviation": 0.17, "sites": 4}, "above_valence_edge_in_r2scan_ev": {"mean": 0.41, "standard_deviation": 0.22, "sites": 6}, "notes_on_hse06": ["At 4 of the 6 sites the spin changes on the atoms beside the As, and hardly on the As itself.", "At 2 of the 6 sites a carrier lies mainly on the film's atoms beyond the defect's first neighbours at charge 0, in a trap that the film has anyway or that the defect made."]}, {"charges": "−1/−2", "above_valence_edge_in_hse06_ev": {"mean": 3.61, "standard_deviation": 0.35, "sites": 6}, "below_conduction_edge_in_hse06_ev": {"mean": 0.16, "standard_deviation": 0.29, "sites": 6}, "above_valence_edge_by_site_in_hse06_ev": [3.4, 4.04, 3.64, 4.02, 3.2, 3.37], "above_valence_edge_where_all_carriers_are_on_or_beside_the_defect_in_hse06_ev": {"mean": 3.72, "standard_deviation": 0.4, "sites": 4}, "above_valence_edge_in_r2scan_ev": {"mean": 2.76, "standard_deviation": 0.3, "sites": 6}, "notes_on_hse06": ["At 3 of the 6 sites it lies above the conduction edge, so charge −2 is at best metastable.", "At 2 of the 6 sites a carrier lies mainly on the film's atoms beyond the defect's first neighbours at charge −2, in a trap that the film has anyway or that the defect made."]}, {"charges": "−2/−3", "above_valence_edge_in_hse06_ev": {"mean": 2.77, "standard_deviation": 0.96, "sites": 6}, "below_conduction_edge_in_hse06_ev": {"mean": 1.0, "standard_deviation": 0.91, "sites": 6}, "above_valence_edge_by_site_in_hse06_ev": [3.55, 2.46, 2.41, 2.54, 1.46, 4.17], "above_valence_edge_where_all_carriers_are_on_or_beside_the_defect_in_hse06_ev": {"mean": 2.22, "standard_deviation": 0.51, "sites": 4}, "above_valence_edge_in_r2scan_ev": {"mean": 2.01, "standard_deviation": 0.85, "sites": 6}, "notes_on_hse06": ["At 2 of the 6 sites a carrier lies mainly on the film's atoms beyond the defect's first neighbours at charge −2, in a trap that the film has anyway or that the defect made.", "At 1 of the 6 sites it lies above the conduction edge, so charge −3 is at best metastable."]}, {"charges": "−1/−3", "above_valence_edge_in_hse06_ev": {"mean": 3.19, "standard_deviation": 0.49, "sites": 6}, "below_conduction_edge_in_hse06_ev": {"mean": 0.58, "standard_deviation": 0.41, "sites": 6}, "above_valence_edge_by_site_in_hse06_ev": [3.48, 3.25, 3.02, 3.28, 2.33, 3.77], "above_valence_edge_in_r2scan_ev": {"mean": 2.38, "standard_deviation": 0.47, "sites": 6}, "notes_on_hse06": ["At 1 of the 6 sites it lies above the conduction edge, so charge −3 is at best metastable."]}], "vertical_levels": [{"from_charge": "0", "to_charge": "−1", "above_valence_edge_in_hse06_ev": {"mean": 3.13, "standard_deviation": 0.31, "sites": 4}, "below_conduction_edge_in_hse06_ev": {"mean": 0.66, "standard_deviation": 0.25, "sites": 4}, "above_valence_edge_by_site_in_hse06_ev": [null, 3.1, 2.85, 3.57, null, 3.02], "notes_on_hse06": ["At 2 of the 6 sites there is no value, as a carrier lay away from the defect, the orbital nearest the gap wasn't the defect's, the changed state wasn't found on it, or a calculation failed. The mean leaves such sites out."]}, {"from_charge": "−2", "to_charge": "−1", "above_valence_edge_in_hse06_ev": {"mean": 1.65, "standard_deviation": 0.78, "sites": 4}, "below_conduction_edge_in_hse06_ev": {"mean": 2.09, "standard_deviation": 0.67, "sites": 4}, "above_valence_edge_by_site_in_hse06_ev": [null, 1.95, 1.82, 2.31, 0.53, null], "notes_on_hse06": ["At 2 of the 6 sites there is no value, as a carrier lay away from the defect, the orbital nearest the gap wasn't the defect's, the changed state wasn't found on it, or a calculation failed. The mean leaves such sites out."]}, {"from_charge": "−2", "to_charge": "−3", "above_valence_edge_in_hse06_ev": {"mean": 3.92, "standard_deviation": 0.46, "sites": 3}, "below_conduction_edge_in_hse06_ev": {"mean": -0.21, "standard_deviation": 0.34, "sites": 3}, "above_valence_edge_by_site_in_hse06_ev": [null, 4.3, 4.06, null, 3.42, null], "notes_on_hse06": ["At 3 of the 6 sites there is no value, as a carrier lay away from the defect, the orbital nearest the gap wasn't the defect's, the changed state wasn't found on it, or a calculation failed. The mean leaves such sites out.", "At 2 of the 6 sites it lies within the conduction band."]}, {"from_charge": "−3", "to_charge": "−2", "above_valence_edge_in_hse06_ev": {"mean": 0.96, "standard_deviation": 0.42, "sites": 6}, "below_conduction_edge_in_hse06_ev": {"mean": 2.8, "standard_deviation": 0.36, "sites": 6}, "above_valence_edge_by_site_in_hse06_ev": [0.98, 1.19, 0.95, 0.97, 0.2, 1.48]}], "u_by_charge_in_hse06_ev": {"−2": {"mean": -1.5, "standard_deviation": 0.21, "sites": 4}}, "states_in_hse06": [{"charge": "0", "sites_by_where_its_carriers_lie": {"on or beside the defect": 4, "some trapped elsewhere in the film": 2}, "sites_where_it_is_the_lowest_of_the_charges_tried_somewhere_in_the_gap": 6, "sites_by_unpaired_electrons": {"1": 6}, "sites_by_element_with_most_spin": {"O": 6}, "the_guests_spin_and_bonds_are_of": "the 4 of these sites with no carrier elsewhere", "spin_on_the_added_As_where_the_state_has_unpaired_electrons": {"mean": -0.01, "standard_deviation": 0.0, "sites": 4}, "bonds_of_the_added_As": {"O": {"mean_number": 5.2, "mean_length_angstrom": 1.78}}, "formation_energy_in_r2scan_ev": {"mean": 5.95, "standard_deviation": 0.25, "sites": 6}}, {"charge": "−1", "sites_where_it_is_the_lowest_of_the_charges_tried_somewhere_in_the_gap": 6, "sites_by_unpaired_electrons": {"0": 6}, "bonds_of_the_added_As": {"O": {"mean_number": 4.5, "mean_length_angstrom": 1.73}}, "formation_energy_in_r2scan_ev": {"mean": 6.36, "standard_deviation": 0.29, "sites": 6}}, {"charge": "−2", "sites_by_where_its_carriers_lie": {"on or beside the defect": 4, "some trapped elsewhere in the film": 2}, "sites_where_it_is_the_lowest_of_the_charges_tried_somewhere_in_the_gap": 2, "sites_by_unpaired_electrons": {"1": 6}, "sites_by_element_with_most_spin": {"As": 4, "W": 2}, "the_guests_spin_and_bonds_are_of": "the 4 of these sites with no carrier elsewhere", "spin_on_the_added_As_where_the_state_has_unpaired_electrons": {"mean": 0.36, "standard_deviation": 0.04, "sites": 4}, "bonds_of_the_added_As": {"O": {"mean_number": 4.2, "mean_length_angstrom": 1.83}}, "formation_energy_in_r2scan_ev": {"mean": 9.12, "standard_deviation": 0.53, "sites": 6}}, {"charge": "−3", "sites_by_where_its_carriers_lie": {"on or beside the defect": 6}, "sites_where_it_is_the_lowest_of_the_charges_tried_somewhere_in_the_gap": 5, "sites_by_unpaired_electrons": {"0": 6}, "bonds_of_the_added_As": {"O": {"mean_number": 3.0, "mean_length_angstrom": 1.8}}, "formation_energy_in_r2scan_ev": {"mean": 11.13, "standard_deviation": 1.08, "sites": 6}}], "film": {"cells": 6, "atoms_in_a_cell": {"O": 81, "W": 27}, "atoms_of_all_its_cells_by_number_of_bonds_in_r2scan": {"O": {"1": 110, "2": 355, "3": 20, "4": 1}, "W": {"4": 9, "5": 70, "6": 83}}, "density_in_r2scan_rvv10_g_per_cm3": 5.28, "static_dielectric_constant_in_r2scan": 15.91, "electronic_dielectric_constant_in_r2scan": 3.56, "gap_in_hse06_ev": 3.77, "gap_in_r2scan_ev": 2.71, "cells_found_to_trap_one_hole_stably_with_nothing_added_in_hse06": "6 of 6", "level_of_that_hole_above_valence_edge_in_hse06_ev": {"mean": 0.99, "standard_deviation": 0.1, "sites": 6}, "cells_found_to_trap_one_electron_stably_with_nothing_added_in_hse06": "6 of 6", "level_of_that_electron_above_valence_edge_in_hse06_ev": {"mean": 3.38, "standard_deviation": 0.18, "sites": 6}}, "run_times": ["a batch of r²SCAN relaxations in our DFT code, 124 runs (108 atoms): 14 to 1,380 s each on 16 vCPUs (AMD EPYC).", "a batch of HSE06 relaxations in our DFT code, 40 runs (108 atoms): 62 to 2,110 s each on 16 vCPUs (AMD EPYC).", "a batch of HSE06 single points in our DFT code, 6 runs (108 atoms): 95 to 6,978 s each on 16 vCPUs (AMD EPYC)."]}